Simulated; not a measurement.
{"formula": "K2WO2F4", "space_group": "C2/m", "property": "relaxed structure and formation energy", "method": {"name": "r²SCAN", "program": "dft", "known_error": "On oxides and halides in our tests, it missed measured formation enthalpies by 0.07 eV per atom and volumes by 1% on average. Its competing phases and elements may have used any of our builds. Put on one zero, their energies agreed within 0.13 meV per atom in nine of ten, but about one magnetic run in fifty ended in another state."}, "notes": ["A learned potential took the relaxation's first steps, and DFT finished it. No distortion of lower symmetry was looked for, except any that an order of spins or orbitals brings, so the crystal may be unstable against one.", "The values with spin–orbit coupling rest on a further run, with no atom moved. All the others leave it out.", "The hull is built from a list of measured and predicted phases of these elements, in the same method. Most of those were relaxed by a learned potential and then loosely by DFT, which in a few left the potential's cell as it was.", "In our tests the cohesive energies of 22 transition metals missed by 0.4 eV per atom on average, and a compound carries its elements' errors in proportion.", "The formation energy is relative to bcc K, bcc W, O₂ molecules and F₂ molecules.", "The gap in r²SCAN is typically 20 to 30% too narrow, by our tests."], "structure": {"cell": {"a": 10.247, "b": 5.672, "c": 4.674, "beta": 91.28}, "sites": [["K", "4i", 0.3224, 0, 0.6904], ["W", "2a", 0, 0, 0], ["O", "4i", 0.1515, 0, 0.2072], ["F", "8j", 0.07, 0.2439, 0.7629]], "relaxed_in": "r²SCAN", "before_relaxation": {"source": "a calculated one, made by putting other elements into a structure from the Materials Project or the Crystallography Open Database and relaxing it with the learned potential PET-OMat", "space_group": "C2/m", "cell": {"a": 10.54, "b": 5.832, "c": 4.844, "beta": 93.37}, "sites": [["K", "4i", 0.3208, 0, 0.6852], ["W", "2a", 0, 0, 0], ["O", "4i", 0.1491, 0, 0.2169], ["F", "8j", 0.0703, 0.2432, 0.7734]]}}, "values": {"formation_energy_eV_per_atom": -2.75, "energy_above_hull_meV_per_atom": 119, "cohesive_energy_eV_per_atom": 4.85, "band_gap_eV": 2.87, "gap_is_direct": true, "least_direct_gap_eV": 2.87, "density_g_per_cm3": 4.52, "volume_Å3_per_atom": 15.09, "magnetic_order": "none", "formation_energy_with_spin_orbit_eV_per_atom": -2.744, "band_gap_with_spin_orbit_eV": 2.86, "least_direct_gap_with_spin_orbit_eV": 2.86, "dimensions_of_bonding": 3, "is_polar": false, "nearest_neighbours_Å": {"W–O": 1.81, "W–F": 1.92, "K–F": 2.81}, "neighbours": {"K": "8 F at 2.81 to 3.12 Å and 4 O (1 at 2.83, 2 at 2.89 and 1 at 3.02 Å) [KF₈O₄ anticuboctahedron]", "W": "2 O at 1.81 Å and 4 F at 1.92 Å [WO₂F₄ octahedron]", "O": "1 W at 1.81 Å and 4 K (1 at 2.83, 2 at 2.89 and 1 at 3.02 Å)", "F": "1 W at 1.92 Å and 4 K at 2.81 to 3.12 Å"}, "shortest_distances_of_other_pairs_Å": {"K–W": 3.64, "K–K": 3.65}, "lowest_mixture_of_other_formulas": [{"formula": "K3WO3F3", "space_group": "R3", "share_of_atoms": 0.556, "formation_energy_eV_per_atom": -2.76, "structure_is_from": "OQMD"}, {"formula": "KWOF5", "space_group": "Cm", "share_of_atoms": 0.444, "formation_energy_eV_per_atom": -2.94, "structure_is_from": "our own calculations"}], "energy_above_that_mixture_meV_per_atom": 90}, "notes_on_the_results": {"notes": ["The crystal lies 119 meV per atom above another structure of this formula, one built by analogy with a form of Na₂WO₂F₄, in space group Pbcn. That structure has a formation energy of −2.869 eV per atom and 18.3 Å³ per atom, and is listed with 36 atoms in its primitive cell. On its own mesh of k-points, that structure's gap is 4.7 eV in r²SCAN.", "No moments survive from a start with parallel spins.", "The band gap is direct, at Γ. The valence bands are as high at the zone-boundary point k = (0, 0, 0.5), to within 0.01 eV. Here k is in the reciprocal axes of the conventional cell."]}, "run_times": {"relaxation_and_ground_state": ["r²SCAN single point, 3 runs (9 atoms): from 6 s (48 k-points) to 14 s (300 k-points) on 4 vCPUs (Intel Xeon), summing to 30 s.", "r²SCAN relaxation (9 atoms, 72 k-points, 5 steps): 22 s on 4 vCPUs (Intel Xeon).", "r²SCAN single point with band energies, 2 runs (9 atoms, 72 k-points): 7 s (bands at 16 k-points) and 12 s (bands at 115 k-points) on 4 vCPUs (Intel Xeon).", "r²SCAN+SOC single point with band energies (9 atoms, 48 k-points, bands at 10 k-points): 12 s on 4 vCPUs (Intel Xeon).", "Together these used 5.5 vCPU-minutes."]}}